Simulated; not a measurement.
{"formula": "C8H18Cl2N2PtS2", "space_group": "P-1", "property": "electric field gradients and quadrupole couplings", "method": {"name": "r²SCAN+rVV10", "program": "dft", "known_error": "In our tests on 74 crystals, 83 quadrupole couplings of various elements lay typically 10% from the measured ones, and within 25% four times in five, though small ones can be far off."}, "notes": ["The gradients are for atoms at rest. Vzz is the tensor's principal value of largest size. A coupling is the size of eQVzz/h, for the isotope's tabulated quadrupole moment Q (Stone, IAEA, INDC(NDS)-0833, 2021). A site's number counts its element's sites in the structure's order.", "Spin–orbit coupling is left out, which can move the gradients at and beside Pt. In our tests it moved some heavy elements' by next to nothing, and Bi's in Bi₂Se₃ by over half.", "Our tests had no ²H, and no ¹⁴N in a molecule. Where water or a CH₃, NH₃ or NH₄ group turns, a measured coupling is an average, and can be far smaller.", "The remaining notes are on the crystal's structure and ground state.", "In a crystal of molecules, the gap in r²SCAN+rVV10 was typically 35 to 45% narrower than by G₀W₀ in our tests.", "With spin–orbit coupling a gap in r²SCAN+rVV10 is usually too narrow, so it needn't be nearer the real one than the gap without."], "caution": "Some of these results are doubtful; see the notes after them.", "structure": {"cell": {"a": 8.585, "b": 9.076, "c": 9.881, "alpha": 105.87, "beta": 105.99, "gamma": 95.01}, "sites": [["N", "2i", 0.1186, 0.2628, 0.2053], ["N", "2i", 0.2123, 0.8717, 0.9268], ["H", "2i", 0.0204, 0.4314, 0.6885], ["H", "2i", -0.0084, 0.4826, 0.1302], ["H", "2i", 0.1542, 0.626, 0.2665], ["H", "2i", 0.1751, 0.1814, 0.2445], ["H", "2i", 0.1133, 0.852, 0.6485], ["H", "2i", 0.1568, 0.9847, 0.5574], ["H", "2i", 0.2081, 0.9682, 0.8928], ["H", "2i", 0.2605, 0.1949, 0.4747], ["H", "2i", 0.2157, 0.8006, 0.5139], ["H", "2i", 0.2838, 0.5499, 0.8757], ["H", "2i", 0.3092, 0.6683, 0.0575], ["H", "2i", 0.3658, 0.0702, 0.8051], ["H", "2i", 0.3757, 0.3397, 0.7397], ["H", "2i", 0.4324, 0.2786, 0.4367], ["H", "2i", 0.4637, -0.0036, 0.6733], ["H", "2i", 0.4829, 0.6468, 0.9905], ["H", "2i", 0.5342, 0.2532, 0.6845], ["H", "2i", 0.4656, 0.5465, 0.2899], ["Pt", "2i", 0.0298, 0.8213, 0.0052], ["C", "2i", 0.0612, 0.526, 0.2477], ["C", "2i", 0.1387, 0.4007, 0.2957], ["C", "2i", 0.2044, 0.8955, 0.604], ["C", "2i", 0.3267, 0.7931, 0.9071], ["C", "2i", 0.3544, 0.2984, 0.5082], ["C", "2i", 0.3529, 0.657, 0.9622], ["C", "2i", 0.3706, 0.9649, 0.7215], ["C", "2i", 0.4553, 0.3395, 0.6705], ["S", "2i", 0.2556, 0.4616, 0.482], ["S", "2i", 0.4625, 0.8324, 0.8149], ["Cl", "2i", 0.1854, 0.2461, 0.9118], ["Cl", "2i", 0.2045, 0.9242, 0.2468]], "relaxed_in": "r²SCAN+rVV10", "starting_structure": "a measured one from the Crystallography Open Database"}, "values": {"sites": {"N1": {"Vzz_1e21_V_per_m2": 2.07, "asymmetry": 0.39, "isotope": "14N", "quadrupole_coupling_size_MHz": 1.02, "highest_NQR_line_MHz": 0.867}, "N2": {"Vzz_1e21_V_per_m2": 2.31, "asymmetry": 0.6, "isotope": "14N", "quadrupole_coupling_size_MHz": 1.14, "highest_NQR_line_MHz": 1.02}, "H1": {"Vzz_1e21_V_per_m2": 2.77, "asymmetry": 0.03, "isotope": "2H", "quadrupole_coupling_size_MHz": 0.191, "highest_NQR_line_MHz": 0.145}, "H2": {"Vzz_1e21_V_per_m2": 2.76, "asymmetry": 0.02, "isotope": "2H", "quadrupole_coupling_size_MHz": 0.19, "highest_NQR_line_MHz": 0.144}, "H3": {"Vzz_1e21_V_per_m2": 2.73, "asymmetry": 0.03, "isotope": "2H", "quadrupole_coupling_size_MHz": 0.188, "highest_NQR_line_MHz": 0.143}, "H4": {"Vzz_1e21_V_per_m2": 3.21, "asymmetry": 0.09, "isotope": "2H", "quadrupole_coupling_size_MHz": 0.222, "highest_NQR_line_MHz": 0.171}, "H5": {"Vzz_1e21_V_per_m2": 2.81, "asymmetry": 0.04, "isotope": "2H", "quadrupole_coupling_size_MHz": 0.194, "highest_NQR_line_MHz": 0.148}, "H6": {"Vzz_1e21_V_per_m2": 2.82, "asymmetry": 0.04, "isotope": "2H", "quadrupole_coupling_size_MHz": 0.195, "highest_NQR_line_MHz": 0.148}, "H7": {"Vzz_1e21_V_per_m2": 3.29, "asymmetry": 0.1, "isotope": "2H", "quadrupole_coupling_size_MHz": 0.227, "highest_NQR_line_MHz": 0.176}, "H8": {"Vzz_1e21_V_per_m2": 2.7, "asymmetry": 0.03, "isotope": "2H", "quadrupole_coupling_size_MHz": 0.187, "highest_NQR_line_MHz": 0.142}, "H9": {"Vzz_1e21_V_per_m2": 2.85, "asymmetry": 0.04, "isotope": "2H", "quadrupole_coupling_size_MHz": 0.197, "highest_NQR_line_MHz": 0.15}, "H10": {"Vzz_1e21_V_per_m2": 2.78, "asymmetry": 0.02, "isotope": "2H", "quadrupole_coupling_size_MHz": 0.192, "highest_NQR_line_MHz": 0.145}, "H11": {"Vzz_1e21_V_per_m2": 2.78, "asymmetry": 0.03, "isotope": "2H", "quadrupole_coupling_size_MHz": 0.192, "highest_NQR_line_MHz": 0.146}, "H12": {"Vzz_1e21_V_per_m2": 2.66, "asymmetry": 0.02, "isotope": "2H", "quadrupole_coupling_size_MHz": 0.184, "highest_NQR_line_MHz": 0.139}, "H13": {"Vzz_1e21_V_per_m2": 2.76, "asymmetry": 0.03, "isotope": "2H", "quadrupole_coupling_size_MHz": 0.191, "highest_NQR_line_MHz": 0.145}, "H14": {"Vzz_1e21_V_per_m2": 2.7, "asymmetry": 0.03, "isotope": "2H", "quadrupole_coupling_size_MHz": 0.187, "highest_NQR_line_MHz": 0.142}, "H15": {"Vzz_1e21_V_per_m2": 2.71, "asymmetry": 0.04, "isotope": "2H", "quadrupole_coupling_size_MHz": 0.187, "highest_NQR_line_MHz": 0.143}, "H16": {"Vzz_1e21_V_per_m2": 2.7, "asymmetry": 0.05, "isotope": "2H", "quadrupole_coupling_size_MHz": 0.187, "highest_NQR_line_MHz": 0.142}, "H17": {"Vzz_1e21_V_per_m2": 2.74, "asymmetry": 0.03, "isotope": "2H", "quadrupole_coupling_size_MHz": 0.189, "highest_NQR_line_MHz": 0.144}, "H18": {"Vzz_1e21_V_per_m2": 2.76, "asymmetry": 0.03, "isotope": "2H", "quadrupole_coupling_size_MHz": 0.191, "highest_NQR_line_MHz": 0.145}, "Pt": {"Vzz_1e21_V_per_m2": null}, "C1": {"Vzz_1e21_V_per_m2": 1.37, "asymmetry": 0.47}, "C2": {"Vzz_1e21_V_per_m2": 3.09, "asymmetry": 0.82}, "C3": {"Vzz_1e21_V_per_m2": 1.03, "asymmetry": 0.1}, "C4": {"Vzz_1e21_V_per_m2": 3.02, "asymmetry": 0.75}, "C5": {"Vzz_1e21_V_per_m2": 2.89, "asymmetry": 0.23}, "C6": {"Vzz_1e21_V_per_m2": 1.31, "asymmetry": 0.33}, "C7": {"Vzz_1e21_V_per_m2": 2.93, "asymmetry": 0.22}, "C8": {"Vzz_1e21_V_per_m2": 1.18, "asymmetry": 0.05}, "S1": {"Vzz_1e21_V_per_m2": -20.2, "asymmetry": 0.91, "isotope": "33S", "quadrupole_coupling_size_MHz": 33.8, "highest_NQR_line_MHz": 19.1}, "S2": {"Vzz_1e21_V_per_m2": -19.7, "asymmetry": 0.95, "isotope": "33S", "quadrupole_coupling_size_MHz": 33.1, "highest_NQR_line_MHz": 18.9}, "Cl1": {"Vzz_1e21_V_per_m2": 18.8, "asymmetry": 0.21, "Vzz_axis": "towards a neighbouring Pt", "isotope": "35Cl", "quadrupole_coupling_size_MHz": 37.1, "highest_NQR_line_MHz": 18.7}, "Cl2": {"Vzz_1e21_V_per_m2": 18.2, "asymmetry": 0.27, "Vzz_axis": "towards a neighbouring Pt", "isotope": "35Cl", "quadrupole_coupling_size_MHz": 35.9, "highest_NQR_line_MHz": 18.2}}}, "ground_state": {"method": "r²SCAN+rVV10", "program": "dft", "energy_above_hull_meV_per_atom": 178, "magnetic_order": "none"}, "notes_on_the_results": {"notes": ["In 10²¹ V/m², Vzz comes out as +2.23 (asymmetry 0.31) at Pt. That isn't given as a value, since it's what is left of large parts that cancel, on which our codes have disagreed.", "By Löwdin's projections, Cl1's p orbital along the axis of Vzz holds 1.64 electrons, and the two across it 1.95 each on average; Cl2's p orbital along the axis of Vzz holds 1.65 electrons, and the two across it 1.94 each on average. These counts move charge from anions to cations, so they compare only between sites with like neighbours, and to about 0.03 electron. In our tests such counts followed large changes of a gradient, but not always those of about 10%.", "Where the asymmetry is near 1, Vzz's sign and axis say little.", "The remaining notes are on the crystal's structure and ground state.", "Its volume ends 7% smaller than in the measured structure from which it began. The calculation leaves out thermal and zero-point expansion."]}, "run_times": {"this_property": ["r²SCAN+rVV10 single point with electric field gradients (66 atoms, 60 k-points): 51 s on 16 vCPUs (Intel Xeon).", "r²SCAN+rVV10 single point (66 atoms, 60 k-points): 25 s on 16 vCPUs (AMD EPYC).", "Together these used 20 vCPU-minutes."]}}